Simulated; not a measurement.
{"formula": "FePO4", "space_group": "Pnma", "property": "orbital make-up of the electronic states", "method": {"name": "r²SCAN+U (U = 2.5 eV on Fe), with Löwdin's projections of the states", "program": "our DFT code", "known_error": "In our tests on eleven compounds of Cr to Ni, VASP's U, which acts on other orbitals than our DFT code's, gave the d states 1 to 9 points more of the valence edge, in one made the lowest empty state another band's, and moved the d states' centre up by up to 0.4 eV and the anion's p down by up to 0.6 in the five where those were compared, while another choice of orbitals often changes a share by 10 to 60% of itself."}, "notes": ["Our DFT code projects the states on free atoms' orbitals, made orthogonal by Löwdin's method, and our own script averages over energy, so counts and shares are approximate.", "A shell's centre is the mean energy of the middle 80% of its filled states, over all its element's atoms, and its marks are the means around their 10% and 90% points. Its count includes its share of the bonds, so a formally empty shell has one too.", "What a shell has below the lowest energy that is counted, as in the 2s bands of N, O and F, is left out, so its count can be short.", "Energies are from the valence-band top, and states are counted down to −12 eV. A shell may have gaps between its marks, so its centre is a mean and needn't be a level. Weight in a distant band can pull a mark far out, and the centre too.", "The U lowers the filled states of the shell that it acts on and raises the empty ones, so these figures depend on its size.", "The shares of the highest filled and the lowest empty state are means over any states that are degenerate with them. Those within 0.3 eV can differ, since a flatter band nearby can outweigh that state.", "The rest of the states lies in shells that aren't named, such as most elements' outer s, or in no orbital, as between the atoms. Most metals' empty p shells aren't projected on, so their neighbours' counts and shares take in part of that weight.", "The remaining notes are on the crystal's structure and ground state.", "A crystal with this formula and space group has been made, but this one began from another, predicted structure, and needn't have the same arrangement of atoms.", "In our tests on oxides, the gap in r²SCAN with a U missed measured ones by 0.5 eV on average, and was about as often too wide as too narrow.", "r²SCAN+U can choose the wrong magnetic order, or give one to a crystal that really has none."], "caution": "The crystal's structure or ground state is in some doubt; see the notes after the results.", "structure": {"cell": {"a": 8.643, "b": 6.509, "c": 4.721}, "sites": [["Fe", "4a", 0, 0, 0], ["P", "4c", 0.1767, 0.25, 0.4728], ["O", "4c", 0.1196, 0.25, 0.7844], ["O", "4c", 0.3575, 0.25, 0.4418], ["O", "8d", 0.1213, 0.0551, 0.3275]], "relaxed_in": "r²SCAN+U (U = 2.5 eV on Fe)", "starting_structure": "a calculated one from the Alexandria database"}, "values": {"filled_shells": {"Fe 3d": {"electrons_per_atom": 5.6, "centre_eV": -6.1, "lower_mark_eV": -7.8, "upper_mark_eV": -2.2}, "P 3p": {"electrons_per_atom": 1.0, "centre_eV": -5.38, "lower_mark_eV": -7.4, "upper_mark_eV": -2.7}, "O 2p": {"electrons_per_atom": 5.1, "centre_eV": -3.19, "lower_mark_eV": -7.1, "upper_mark_eV": -0.8}}, "shares_within_0.3_eV_of_the_valence_band_top_percent": {"O 2p": 88, "Fe 3d": 10, "the rest": 2}, "shares_within_0.3_eV_of_the_conduction_band_bottom_percent": {"Fe 3d": 90, "O 2p": 8, "the rest": 1}, "shares_of_the_highest_filled_state_percent": {"O 2p": 90, "Fe 3d": 8, "the rest": 2}, "shares_of_the_lowest_empty_state_percent": {"Fe 3d": 94, "O 2p": 4, "the rest": 2}}, "ground_state": {"method": "r²SCAN+U", "program": "our DFT code", "energy_above_hull_meV_per_atom": 9, "magnetic_order": "antiferromagnetic"}, "notes_on_the_results": {"notes": ["The remaining notes are on the crystal's structure and ground state.", "The crystal lies 9 meV per atom above another structure of this formula, one from the Materials Project in space group P-1."]}, "run_times": {"this_property": ["Our DFT code, r²SCAN+U single point with density of states (24 atoms, 72 k-points, 756-point k-mesh for the density of states, spin-polarised): 46 s on 16 vCPUs (AMD EPYC)."]}}